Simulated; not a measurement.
{"material": "amorphous SiO₂/largely crystalline HfO₂ with an oxide layer of 50% In and 50% Ti", "family": "dipole layers between amorphous silica and largely crystalline hafnia", "design": {"dopant": "In", "codopant": "Ti", "share": 50}, "added_cations_1e14_per_cm2": {"In": 3.63, "Ti": 3.63}, "method": "Learned potentials made this structure. NEP89 quenched the two films, and PET-MAD relaxed them, and then, with every mass set to 25 u, melted the middle of the stack at 5000 K, held it at 3200 K for 4.5 ps, cooled it to 1400 K in 9 ps and then to 100 K, and relaxed it. r²SCAN at 500 eV (PAW, Γ point, dipole correction) then relaxed it for up to 12 steps, towards 0.12 eV/Å. Atoms tagged 0 stayed where the potentials put them, and those tagged 2 moved as one body. The undoped stacks' and crystalline oxides' values were calculated beforehand in the DFT code, with the same PAW files. A threshold shift is the vacuum step of a blank, which is the same stack with a layer of HfO₂, less this stack's.", "check_against_measurements": "This method missed its check: for six elements, differences between mean shifts were 0.32 V off, where 0.25 was allowed and predicting no change gives 0.44. That supports a large change's direction, and not its size. The other quantities are unchecked. No measured shift was compared for In. Measured with Ti alone, in other stacks: about +0.25 V for 1 nm of its oxide (Maeng et al., Applied Physics Letters 96, 082905, 2010).", "limits": "There is no silicon channel, gate metal or fixed charge, and the layer was put at the interface by hand. The potentials have no explicit long-range electrostatics. PET-MAD's energies favour large dipoles more than r²SCAN's do, so it probably exaggerates differences between layers. The slab's free faces can set its gap. The melt's height is fixed by an assumed volume for each oxide, which the added thickness mostly repeats.", "note": "This is one small glass. Its step scatters from glass to glass by 0.6 to 1.2 V, depending on the layer, so only the mean of many is a prediction. A state's shares are as the DFT code divides it among the atoms, and another division would give other shares.", "zero_of_the_shifts": "The blank only adds HfO₂ to HfO₂, which should shift nothing, yet its vacuum step lies 0.26 ± 0.05 V from that of the stack with no layer, for an unknown cause. So the zero of these shifts is unsure by about that much, and those from the blank were mostly more negative than the measured ones. This layer's mean shift is negative from the blank and positive from the stack with no layer, so the calculation doesn't show which way it moves a threshold.", "threshold_shift_of_all_cells_V": {"mean": -0.048, "standard_error": 0.059, "cells": 126, "mean_from_the_stack_with_no_layer": 0.223}, "r2SCAN": {"vacuum_step_hafnia_less_silica_eV": -1.073, "slab_gap_eV": 3.108, "highest_filled_state_shares": {"O": 0.95, "Si": 0.0, "Hf": 0.05, "Ti": 0.0, "In": 0.0}, "lowest_empty_state_shares": {"O": 0.26, "Si": 0.01, "Hf": 0.04, "Ti": 0.63, "In": 0.06}, "threshold_shift_V": -0.098, "largest_force_left_eV_per_angstrom": 0.097, "dopants": {"In": {"effective_coordination_number": 4.91, "oxygen_bond_angstrom": 2.141, "share_of_its_oxygens_on_Si": 0.25, "share_of_its_oxygens_on_Hf": 0.7}, "Ti": {"effective_coordination_number": 4.53, "oxygen_bond_angstrom": 1.875, "share_of_its_oxygens_on_Si": 0.22, "share_of_its_oxygens_on_Hf": 0.67}}, "Si_O_Si_bridges": 45, "oxygens_on_one_Si": 6, "O_O_bonds": 0}, "structure_from_the_learned_potentials": {"cell_angstrom": [10.5, 10.5, 29.0], "elements": "O O O O O Si Si O O O O O O O Si O O Si O O O Si Si Si Si O O Si O O O Si O Si O O O O O O O Si O O O Si O Si O O Si Si O O Si O Si O O Si Si O O O Si O Si O O Si O Si Hf Hf Hf Hf Hf O O O O Hf O O Hf O Hf Hf Hf O O O O Hf O Hf O O O O O O O O O O O O O O O Hf Hf O Hf O Hf O O O Hf O Hf O O O O Hf O Hf O Hf Hf Hf O O O O O O O O O Hf O Ti O In In Ti O O O O O In O Ti O O Ti O O In O O", "tags": "1110111100111110000111101000101100000110110110000100000100101100011000012121212121222121221112221112222122112112122122121111221111112122122122111111111111111111111111", "positions_angstrom": [[3.193, 8.141, 13.354], [0.414, 10.368, 12.737], [2.134, 4.51, 10.136], [6.349, 4.383, 5.823], [7.002, 8.89, 9.475], [3.07, 7.488, 11.891], [1.76, 4.647, 11.745], [2.344, 8.44, 10.809], [3.03, 7.819, 6.176], [0.044, 4.913, 8.554], [10.281, 0.216, 10.118], [9.275, 3.073, 9.88], [8.418, 9.791, 11.758], [5.804, 5.075, 11.498], [1.423, 1.117, 13.143], [4.617, 9.996, 6.344], [5.6, 1.878, 5.83], [1.66, 4.864, 8.61], [2.139, 3.711, 7.578], [2.108, 6.199, 12.031], [7.284, 7.38, 11.586], [6.543, 3.636, 11.561], [2.494, 9.211, 9.412], [7.954, 4.515, 6.088], [5.955, 6.549, 10.907], [3.749, 8.804, 8.524], [10.024, 2.492, 7.509], [2.183, 3.877, 5.957], [6.469, 2.864, 10.128], [4.959, 3.397, 7.903], [2.724, 1.24, 14.113], [9.426, 3.3, 11.458], [3.728, 3.622, 5.527], [8.817, 10.15, 6.224], [9.662, 0.844, 5.492], [1.021, 2.878, 5.362], [1.15, 9.013, 8.522], [4.279, 0.412, 11.857], [6.306, 6.452, 9.332], [2.187, 6.271, 8.015], [0.174, 4.234, 11.848], [3.25, 1.165, 10.874], [5.723, 0.973, 8.302], [9.451, 8.331, 9.901], [2.664, 0.268, 9.682], [6.803, 7.678, 8.374], [1.872, 5.429, 5.548], [10.202, 9.527, 9.006], [5.679, 7.827, 7.205], [8.676, 10.226, 15.981], [5.149, 3.364, 6.275], [10.038, 2.383, 5.881], [9.385, 9.998, 7.725], [8.171, 4.303, 7.703], [5.798, 0.552, 6.72], [4.007, 2.34, 10.062], [9.48, 3.697, 8.451], [8.848, 3.365, 5.341], [9.324, 1.782, 12.03], [4.233, 8.568, 7.01], [8.052, 8.601, 10.707], [1.912, 1.672, 11.678], [7.244, 10.468, 6.34], [8.555, 5.945, 5.571], [9.135, 7.288, 6.29], [2.456, 3.869, 13.008], [5.304, 2.36, 9.096], [8.223, 7.359, 7.649], [0.26, 7.228, 6.468], [1.817, 6.752, 6.503], [8.934, 8.699, 5.489], [9.743, 0.269, 11.65], [0.934, 1.419, 23.222], [5.146, 5.13, 19.546], [3.529, 3.17, 22.138], [10.172, 8.442, 19.546], [8.777, 6.67, 22.114], [4.059, 3.115, 19.786], [2.412, 4.918, 21.842], [9.057, 6.687, 20.024], [7.657, 4.92, 21.83], [2.63, 3.134, 18.004], [4.9, 3.174, 23.611], [7.342, 10.164, 23.648], [6.194, 1.418, 23.234], [9.06, 8.543, 17.863], [3.53, 6.671, 22.135], [7.868, 3.246, 18.034], [8.775, 10.169, 22.113], [2.086, 3.167, 23.659], [3.86, 4.982, 17.926], [0.988, 6.93, 19.396], [6.002, 1.664, 15.134], [6.194, 4.919, 23.231], [10.144, 3.169, 23.589], [0.938, 4.917, 23.224], [3.636, 1.257, 17.886], [9.273, 1.488, 17.951], [0.462, 2.096, 14.058], [4.939, 1.426, 21.652], [4.939, 8.42, 21.651], [7.343, 6.67, 23.645], [2.084, 6.67, 23.651], [8.514, 2.871, 15.935], [7.658, 8.419, 21.827], [10.186, 1.423, 21.633], [5.899, 6.874, 18.947], [0.675, 7.112, 16.674], [10.187, 8.423, 21.634], [3.672, 6.646, 16.032], [6.799, 4.175, 19.373], [6.196, 8.417, 23.229], [6.912, 3.405, 14.859], [7.342, 3.171, 23.647], [0.938, 8.42, 23.222], [3.772, 10.198, 20.095], [3.527, 10.173, 22.134], [4.898, 10.173, 23.606], [6.671, 1.663, 18.44], [2.083, 10.17, 23.655], [2.431, 10.213, 17.297], [8.321, 5.119, 14.622], [4.956, 1.219, 19.444], [5.978, 9.8, 18.871], [10.145, 6.671, 23.589], [4.898, 6.671, 23.611], [0.917, 10.076, 18.892], [4.716, 8.357, 19.5], [3.65, 9.636, 15.779], [2.321, 6.563, 17.9], [6.044, 2.844, 12.865], [10.225, 5.123, 19.473], [8.775, 3.17, 22.114], [10.421, 1.308, 19.57], [2.411, 1.422, 21.839], [10.186, 4.918, 21.636], [9.258, 3.247, 19.854], [2.413, 8.423, 21.841], [4.937, 4.924, 21.652], [8.995, 10.175, 20.018], [10.142, 10.175, 23.588], [7.658, 1.419, 21.836], [8.082, 4.051, 11.929], [9.859, 5.64, 15.913], [4.58, 7.271, 11.292], [1.937, 3.276, 14.73], [6.24, 4.056, 16.711], [7.234, 6.786, 14.215], [7.76, 10.352, 17.998], [4.098, 8.138, 14.941], [1.452, 2.456, 19.408], [1.469, 2.19, 16.559], [0.822, 4.599, 15.153], [1.322, 4.763, 18.176], [0.799, 9.97, 16.086], [10.054, 1.419, 15.924], [5.857, 8.187, 14.55], [9.831, 8.789, 16.199], [9.111, 7.482, 15.097], [5.648, 5.202, 14.537], [4.673, 4.973, 16.063], [3.486, 3.632, 15.781], [3.14, 8.469, 18.111], [4.786, 1.168, 13.666], [3.584, 6.615, 20.025], [9.17, 4.973, 17.694]]}, "structure_after_r2SCAN": {"cell_angstrom": [10.5, 10.5, 29.0], "elements": "O O O O O Si Si O O O O O O O Si O O Si O O O Si Si Si Si O O Si O O O Si O Si O O O O O O O Si O O O Si O Si O O Si Si O O Si O Si O O Si Si O O O Si O Si O O Si O Si Hf Hf Hf Hf Hf O O O O Hf O O Hf O Hf Hf Hf O O O O Hf O Hf O O O O O O O O O O O O O O O Hf Hf O Hf O Hf O O O Hf O Hf O O O O Hf O Hf O Hf Hf Hf O O O O O O O O O Hf O Ti O In In Ti O O O O O In O Ti O O Ti O O In O O", "tags": "1110111100111110000111101000101100000110110110000100000100101100011000012121212121222121221112221112222122112112122122121111221111112122122122111111111111111111111111", "positions_angstrom": [[3.158, 8.243, 13.287], [0.422, 10.468, 12.757], [2.16, 4.54, 10.114], [6.349, 4.383, 5.823], [6.999, 8.898, 9.467], [3.031, 7.535, 11.856], [1.734, 4.719, 11.69], [2.325, 8.494, 10.783], [3.03, 7.819, 6.176], [0.044, 4.913, 8.554], [10.28, 0.206, 10.123], [9.246, 3.099, 9.883], [8.445, 9.763, 11.766], [5.792, 5.056, 11.4], [1.407, 1.265, 13.087], [4.617, 9.996, 6.344], [5.6, 1.878, 5.83], [1.66, 4.864, 8.61], [2.139, 3.711, 7.578], [2.021, 6.284, 11.989], [7.257, 7.384, 11.56], [6.516, 3.619, 11.507], [2.499, 9.259, 9.394], [7.954, 4.515, 6.088], [5.909, 6.543, 10.874], [3.749, 8.804, 8.524], [10.024, 2.492, 7.509], [2.183, 3.877, 5.957], [6.525, 2.855, 10.074], [4.959, 3.397, 7.903], [2.674, 1.468, 14.085], [9.405, 3.315, 11.461], [3.728, 3.622, 5.527], [8.817, 10.15, 6.224], [9.662, 0.844, 5.492], [1.021, 2.878, 5.362], [1.15, 9.013, 8.522], [4.23, 0.441, 11.968], [6.286, 6.461, 9.311], [2.187, 6.271, 8.015], [0.155, 4.274, 11.79], [3.281, 1.183, 10.907], [5.723, 0.973, 8.302], [9.447, 8.319, 9.886], [2.718, 0.304, 9.676], [6.803, 7.678, 8.374], [1.872, 5.429, 5.548], [10.202, 9.527, 9.006], [5.679, 7.827, 7.205], [8.749, 10.539, 15.682], [5.149, 3.364, 6.275], [10.038, 2.383, 5.881], [9.385, 9.998, 7.725], [8.171, 4.303, 7.703], [5.798, 0.552, 6.72], [4.066, 2.345, 10.097], [9.48, 3.697, 8.451], [8.848, 3.365, 5.341], [9.271, 1.786, 11.995], [4.233, 8.568, 7.01], [8.056, 8.607, 10.69], [1.903, 1.73, 11.608], [7.244, 10.468, 6.34], [8.555, 5.945, 5.571], [9.135, 7.288, 6.29], [2.525, 3.956, 12.877], [5.321, 2.36, 9.091], [8.223, 7.359, 7.649], [0.26, 7.228, 6.468], [1.817, 6.752, 6.503], [8.934, 8.699, 5.489], [9.743, 0.283, 11.655], [1.02, 1.843, 22.914], [5.235, 5.568, 19.251], [3.614, 3.593, 21.829], [10.263, 8.859, 19.233], [8.863, 7.093, 21.806], [4.121, 3.524, 19.51], [2.498, 5.342, 21.534], [9.151, 7.108, 19.713], [7.743, 5.344, 21.521], [2.717, 3.538, 17.816], [4.985, 3.597, 23.303], [7.427, 10.588, 23.339], [6.279, 1.842, 22.925], [9.176, 8.916, 17.554], [3.615, 7.095, 21.826], [7.946, 3.635, 17.779], [8.861, 10.593, 21.805], [2.172, 3.591, 23.35], [3.931, 5.359, 17.671], [1.067, 7.348, 19.081], [6.057, 1.921, 15.139], [6.28, 5.343, 22.923], [10.23, 3.593, 23.281], [1.024, 5.341, 22.916], [3.73, 1.682, 17.615], [9.337, 1.872, 17.678], [0.45, 2.344, 13.875], [5.025, 1.849, 21.344], [5.025, 8.843, 21.342], [7.428, 7.093, 23.337], [2.17, 7.094, 23.343], [8.545, 3.187, 15.681], [7.744, 8.842, 21.518], [10.272, 1.846, 21.324], [5.949, 7.304, 18.624], [0.747, 7.467, 16.352], [10.272, 8.847, 21.326], [3.805, 7.002, 15.825], [6.867, 4.598, 19.08], [6.281, 8.841, 22.921], [6.92, 3.633, 14.634], [7.428, 3.594, 23.339], [1.024, 8.844, 22.914], [3.858, 10.612, 19.793], [3.613, 10.596, 21.826], [4.984, 10.596, 23.298], [6.798, 2.043, 18.255], [2.169, 10.594, 23.347], [2.491, 10.691, 16.927], [8.353, 5.421, 14.453], [5.051, 1.63, 19.158], [6.024, 10.2, 18.511], [10.231, 7.094, 23.28], [4.984, 7.095, 23.302], [1.023, 10.533, 18.553], [4.753, 8.793, 19.165], [3.891, 10.106, 15.43], [2.417, 6.964, 17.62], [5.959, 2.863, 12.792], [10.308, 5.533, 19.171], [8.861, 3.594, 21.806], [10.511, 1.725, 19.273], [2.496, 1.846, 21.531], [10.272, 5.342, 21.328], [9.315, 3.657, 19.556], [2.499, 8.847, 21.533], [5.022, 5.348, 21.343], [9.091, 10.583, 19.71], [10.228, 10.599, 23.28], [7.743, 1.843, 21.528], [8.046, 4.028, 11.975], [9.942, 5.963, 15.634], [4.542, 7.262, 11.277], [1.988, 3.47, 14.602], [6.275, 4.387, 16.46], [7.304, 7.062, 13.927], [7.832, 10.718, 17.673], [4.22, 8.465, 14.747], [1.494, 2.962, 19.218], [1.54, 2.401, 16.411], [0.861, 4.813, 14.942], [1.397, 5.173, 17.855], [0.9, 10.275, 15.739], [10.063, 1.724, 15.688], [5.926, 8.485, 14.246], [9.937, 9.092, 15.862], [9.19, 7.795, 14.772], [5.67, 5.476, 14.256], [4.738, 5.285, 15.806], [3.524, 3.934, 15.6], [3.191, 8.915, 17.737], [4.756, 1.159, 13.832], [3.637, 7.054, 19.699], [9.241, 5.352, 17.415]]}, "run_times": ["melt and quench of 2 cells with the learned potential PET-MAD, 64 runs (166 atoms): 2,006 to 6,057 s each on 4 vCPUs (AMD EPYC, Intel Xeon).", "r²SCAN relaxation, 127 runs (166 atoms): 87 to 971 s each on 16 vCPUs (AMD EPYC, Intel Xeon).", "HSE06 single point, 4 runs (166 atoms): 554 to 1,938 s each on 16 vCPUs (AMD EPYC, Intel Xeon)."]}